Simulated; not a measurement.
{"formula": "K3La2NpS6", "space_group": "C2/m", "property": "magnetic ordering temperature, exchange couplings and magnons", "method": {"name": "r²SCAN+rVV10 fit to collinear orders' energies, with a classical Monte Carlo", "program": "The DFT code and UppASD 6.0.2", "known_error": "Our tests had too few crystals with such spins to give its error."}, "notes": ["These values belong to the calculated collinear order, which may well not be the real one, and another order would have others.", "The couplings are from the energies of collinear orders, with the relaxed crystal held. 10 runs were made, in cells of up to 24 atoms. The k-meshes have 16 to 20 points.", "The Curie–Weiss temperature is much rougher than an ordering temperature, and can have the wrong sign where couplings compete.", "With the same couplings, quantum spins S would have mean-field and Curie–Weiss temperatures (S + 1)/S times as large as these classical ones.", "The remaining notes are on the crystal's structure and ground state.", "A partly filled 5f shell has several states in r²SCAN, and a calculation can end in one that is up to 0.1 eV per atom above the lowest, with another gap and another ranking of the magnetic orders.", "The ground state's moments on neptunium are the spins alone, without the orbital moments that spin–orbit coupling brings. The real moments on neptunium, and their order, may be quite different, or they may vanish.", "r²SCAN puts the filled 5f levels of neptunium too high and the empty ones too low, so the real gap may be much wider than r²SCAN's.", "r²SCAN+rVV10 can choose the wrong magnetic order, or give one to a crystal that really has none."], "caution": "Some of these results are doubtful; see the notes after them.", "structure": {"cell": {"a": 7.328, "b": 12.695, "c": 7.663, "beta": 108.56}, "sites": [["K", "2a", 0, 0, 0], ["K", "4g", 0, 0.3325, 0], ["La", "4h", 0, 0.1661, 0.5], ["Np", "2d", 0, 0.5, 0.5], ["S", "4i", 0.2432, 0, 0.7113], ["S", "8j", 0.2341, 0.3365, 0.7108]], "relaxed_in": "r²SCAN+rVV10", "starting_structure": "a calculated one from the Alexandria database"}, "values": {"neel_temperature_K": null}, "ground_state": {"method": "r²SCAN+rVV10", "program": "dft", "energy_above_hull_meV_per_atom": 1, "magnetic_order": "antiferromagnetic", "kind_of_order_is_decided_in_this_method": false}, "notes_on_the_results": {"notes": ["Because of the f moments of Np, none of the figures below is given as a value.", "They are fitted to E = −Σ J e·e over pairs of unit vectors, so a positive J favours parallel spins. There are 4 couplings, out to 8.8 Å, which take in those of longer bonds. The fit misses the energies by 0.01 meV per spin, where those energies span 14 meV per spin. The spins are Np 4.0 μB, by the orders' net moments. Spin–orbit coupling is left out, and the functional describes the f moments of Np badly, so what follows may be far from the truth. One of the orders lies 13 meV per spin below the calculated order.", "The chief couplings in meV, each with the first atom's number of such neighbours and how their spins lie: Np–Np −3.75 (2 at 7.33 Å, opposed), −0.01 (4 at 7.33 Å, half opposed), +3.29 (2 at 7.66 Å, opposed), −3.29 (2 at 8.76 Å, parallel).", "All of one atom's couplings add up to: Np −5.64 meV. In such a sum each counts as positive where it favours this order. In the model, parallel spins lie 0.95 meV per spin above this order, with the structure held.", "Cooled in UppASD, the model ends in a spiral or canted state, 13 meV per spin below this order. In that state the Np–Np pairs at 7.66 Å that are opposed in this order have a mean cosine of +1.00, and the Np–Np pairs at 8.76 Å that are parallel in this order have a mean cosine of −1.00.", "In a classical Monte Carlo (UppASD) the cooled state orders at 37 K, against 80 K in mean field. That state isn't the collinear order that was calculated. In one direction its order has next to no stiffness, since its layers or chains are hardly coupled or since couplings cancel, and a lone layer or chain of such spins never quite orders. So the Monte Carlo's figure is only an estimate: the temperature at which the order spreads across the finite sample that was simulated, or across one of its layers. Whether and where the real crystal orders would depend on its anisotropy and on quantum fluctuations, which are left out. The Curie–Weiss temperature is −29 K for these classical spins.", "The remaining notes are on the crystal's structure and ground state.", "The magnetic order is undecided, since the lowest states are too close to rank with confidence. The spins lie 7.3 Å or more apart and hardly couple, so they would be paramagnetic at all but the lowest temperatures.", "The gap depends on the order: in r²SCAN+rVV10 and on the same k-points, another state, with a net moment of 4.0 μB per formula unit, has a gap that is 0.07 eV narrower."]}, "run_times": {"this_property": ["r²SCAN+rVV10 single point, 10 runs (24 atoms, spin-polarised): from 69 s to 11 min (both of those: 18 k-points) on 16 vCPUs (Intel Xeon), summing to 43 min.", "UppASD, classical Heisenberg Monte Carlo temperature scan with the model's ground state (2 spins and 10 couplings per cell, supercells of some thousands of spins): 83 s on 16 vCPUs (Intel Xeon).", "Together these used 12 vCPU-hours."]}}